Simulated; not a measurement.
{"formula": "CuCN2", "space_group": "Cmcm", "property": "band gap", "method": {"name": "HSE06, without phonons or spin–orbit coupling", "program": "dft", "known_error": "In our tests on 44 magnetic insulators of 3d metals, HSE06 missed the measured gap, mostly an edge of absorption, by 0.7 eV on average, and was usually too wide."}, "notes": ["Whether the gap is direct is judged in the zone of the magnetic cell, which is twice as large as the crystal's primitive cell and folds its bands.", "The remaining notes are on the crystal's structure and ground state.", "A non-collinear magnetic order, of which none was calculated, may be lower.", "r²SCAN can choose the wrong magnetic order, or give one to a crystal that really has none."], "values": {"band_gap_eV": 2.0, "gap_type": "indirect", "least_direct_gap_eV": 2.29, "sizes_of_the_largest_moments_within_atomic_spheres_μB": {"Cu": 0.64}}, "structure": {"cell": {"a": 2.971, "b": 6.276, "c": 9.409}, "sites": [["Cu", "4a", 0, 0, 0], ["C", "4c", 0, 0.3942, 0.25], ["N", "8f", 0, 0.3868, 0.1198]], "relaxed_in": "r²SCAN", "starting_structure": "a measured one from the Crystallography Open Database"}, "ground_state": {"method": "r²SCAN", "program": "dft", "energy_above_hull_meV_per_atom": 303, "band_gap_eV": 0.41, "magnetic_order": "antiferromagnetic"}, "run_times": {"this_property": ["HSE06 single point with band energies (16 atoms, 48 k-points, bands at 2 k-points, spin-polarised): 32 s on 16 vCPUs (AMD EPYC)."]}}